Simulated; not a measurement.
{"formula": "Ta3B4", "space_group": "Immm", "property": "phonon-limited electrical resistivity", "method": {"name": "Harmonic phonons and their coupling to the electrons by linear response in PBEsol, with spin–orbit coupling, and then the Boltzmann equation, whose result our own script scales to the converged plasma energy", "program": "dft", "known_error": "In our tests on 16 heavy metals it gave 0.6 to 1.3 times the measured resistivities, and typically 0.85 times."}, "notes": ["The mesh of phonons stands for a supercell 13 Å wide. The electrons' smearing of 0.4 eV, with which the phonons were calculated, can hide a weak charge-density wave. For the sums over the Fermi surface, the phonons and their coupling were interpolated onto a much denser mesh.", "The resistivity that is given without an axis is the inverse of the conductivity's mean over directions, the mean free path is a mean too, and the plasma energy a root mean square.", "In our tests on 19 superconductors, which were without spin–orbit coupling, λ in PBEsol missed the value inferred from experiment by a factor of 1.4 on average.", "It's in PBEsol since the DFT code's linear response in r²SCAN doesn't take spin–orbit coupling."], "caution": "Some of these results are doubtful; see the notes after them.", "values": {"resistivity_300K_microohm_cm": 11, "resistivity_by_axis_300K_microohm_cm": {"a": 9.0, "b": 11, "c": 12}, "resistivity_rise_300K_percent_per_K": 0.44, "resistivity_77K_microohm_cm": 1.1, "resistivity_of_8nm_wire_along_best_of_three_axes_300K_microohm_cm": 20, "current_weighted_mean_free_path_300K_nm": 11, "drude_lifetime_300K_fs": 14, "electronic_thermal_conductivity_by_wiedemann_franz_300K_W_per_m_K": 69, "plasma_energy_eV": 5.7, "plasma_energy_by_axis_eV": {"a": 6.1, "b": 5.7, "c": 5.4}, "root_mean_square_fermi_speed_1e6_m_per_s": 0.7, "states_of_both_spins_at_fermi_level_per_eV_per_atom": 0.26, "electron_phonon_coupling_lambda": 0.36, "transport_electron_phonon_coupling": 0.36, "phonon_energy_below_which_half_of_the_transport_coupling_lies_meV": 22, "phonon_energy_below_which_half_of_the_resistivity_at_77K_lies_meV": 20}, "structure": {"cell": {"a": 3.134, "b": 3.285, "c": 14.01}, "sites": [["Ta", "2a", 0, 0, 0], ["Ta", "4j", 0.5, 0, 0.1852], ["B", "4i", 0, 0, 0.4358], ["B", "4j", 0.5, 0, 0.3666]], "relaxed_in": "r²SCAN", "starting_structure": "a calculated one from the Materials Project"}, "ground_state": {"method": "r²SCAN", "program": "dft", "energy_above_hull_meV_per_atom": 0, "magnetic_order": "none"}, "notes_on_the_results": {"notes": ["The values aren't for the structure given, but for the one to which it relaxes again in PBEsol without spin–orbit coupling, where its volume is 1.0% smaller.", "In μΩ cm, the resistivity is 1207 times the transport coupling, λ_tr, over the square of the plasma energy in eV, times 0.81 for how fully 300 K excites the phonons, and times 0.98 for the rest: the current favours the states that scatter least, and the bands change within kT of the Fermi level. The rise with temperature and the value at 77 K are by Ziman's formula, which at 77 K lay 10 to 80% above the full Boltzmann equation in our tests.", "The wire is a square one along a, the best of three directions at right angles, whose walls scatter every electron diffusely. Wires in other directions may differ: in our two tests on cubic metals, they gave up to 7% more in NiAl, and about twice as much in ReO₃.", "The mean free path isn't scaled to the converged plasma energy, and its convergence with the mesh for the Fermi surface wasn't checked. With an eighth of the points on the mesh for the Fermi surface, the resistivity comes out 3% higher, and changes by up to 4% along single directions, and the wire's differs by 5%. The full mesh's density of states is within 3% of the converged one. The phonons' own mesh wasn't refined. The phonons were calculated directly at none of the wavevectors that would double the primitive cell, so an instability there could be missed."]}, "run_times": {"this_property": ["PBEsol single point, 2 runs (7 atoms): 5 s (144 k-points) and 11 s (1,296 k-points) on 4 vCPUs (AMD EPYC).", "PBEsol relaxation (7 atoms, 512 k-points, 6 steps): 10 s on 4 vCPUs (AMD EPYC).", "PBEsol+SOC DFPT electron–phonon coupling with its ground state, Boltzmann resistivity and Eliashberg equations (7 atoms, 675 k-points, 25-point q-mesh, 5,400-point fine k- and q-mesh): 3.7 h on 60 vCPUs (Intel Xeon).", "Together these used 220 vCPU-hours."]}}